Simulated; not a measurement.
{"property": "formation energy and charge levels of a defect in a 2D semiconductor or insulator", "host": "monolayer WS₂ (2H) under 2% biaxial tension", "formula": "WS2", "defect": "an adatom of W", "symbol": "W_ad", "series": ["Adatoms on monolayer WS₂ under 2% biaxial tension, with what is put in changing", "W_ad in monolayer WS₂, with the biaxial strain changing"], "method": "Plane-wave PAW DFT in our DFT code, on a free-standing monolayer that repeats only in its plane, with no symmetry and no vibrations. r²SCAN+rVV10 made 141 rough relaxations in a cell of 48 sites at one k-point, from different sites, remade bonds, random moves and net spins, and from the lowest neutral shapes among 120 relaxations in the learned potential PET-MAD and in another. r²SCAN+rVV10 relaxed the lowest few at each charge in the main cell of 108 sites at Γ, and HSE06, which has no dispersion here, relaxed the lowest few of those, and each charge's shape at the next. r²SCAN+rVV10 also tried HSE06's lowest. rev-vdW-DF2 relaxed only r²SCAN+rVV10's lowest, or failing that HSE06's. Each of these three functionals has its own lattice, which is strained and held. Forces were brought under 0.025 eV/Å. The charges from −2 to +2 were tried. The screened hybrid is a single point on HSE06's structure. It is r²SCAN with a share of exact exchange that follows the sheet's calculated screening, from 6% at short range to 100% at long range. Spin–orbit coupling is only in the values that name it, which are single points with any moment along the normal. Each listed charge's lowest state in the main cell was tested by our DFT code's search for lower electronic states. A charged cell is corrected to a lone defect by our own form of the dielectric-slab correction (after Komsa and others, Phys. Rev. X 4, 031044), with r²SCAN+rVV10's static polarisabilities and the far atoms' potentials.", "lab_check_and_known_error": "This kind missed its lab check for levels, sites and ionisation energies, and passed it for the type of doping. The levels were measured by tunnelling in Mo and W dichalcogenides on substrates, while these sheets are free, and are themselves uncertain by 0.1 to 0.35 eV. With spin–orbit shifts added, HSE06's one-electron levels missed 21 measured depths by 0.30 eV on average (14% of the gap, against a mark of 10%), mostly by being shallower, and ordered 87% of clearly different pairs rightly. Its charge transition levels missed 12 by 0.29 eV (15%), the screened hybrid's by 0.27 (14%), and both ordered only 55% rightly. HSE06 had the measured type of doping in 24 of 26 cases, and the site, shape or spin in 10 of 14, some of them measured on thicker crystals, and two hosts' ionisation energies missed by 3% on average. Before doubtful measurements were set aside those were 25 of 29, 10 of 15 and, for three hosts, 6%. No formation energy was checked against a measurement. In r²SCAN+rVV10, and mostly in Mo and W dichalcogenides, a cell about twice as large moved formation energies and levels by 0.02 eV on average (under 1% of the mean energy or gap), though a shallow carrier's can move by 0.2. In that functional VASP repeated 49 formation energies to 0.02 eV on average (0.7% of their mean size), and 99 levels to under 0.01 eV (0.3% of the gap). In 59 cases from across this kind, a search with three times the starts found an HSE06 state that was over 0.1 eV lower (4% of a typical gap) at 10 of 195 charges, by up to 0.85 eV, though at none in a Mo or W dichalcogenide.", "definitions": "A defect counts as named while its guests stay near their sites and no other atom leaves its own by most of a bond. Other defects of the same atoms, such as swaps, weren't searched in full. Charge transition levels are thermodynamic, between the lowest shapes and spins found at each charge, and include the weakly screened energy of charging a sheet in vacuum. Of the band gaps, only the screened hybrid's and G₀W₀'s have that energy too, so a level just beyond another method's edge (a negative depth) can be inside a free sheet's gap. The screened hybrid's depths can be a few tenths of an eV too large, as its gap is mostly wider than G₀W₀'s and lacks spin–orbit coupling. A substrate or a dielectric would narrow the gap, and make donors and acceptors shallower. A carrier spreads over the cell if its mean weight on the outer half of the atoms is over 60% of that on all. A charge that is only such a carrier isn't counted, and a method that doesn't hold a charge has no value for its levels. A defect that is positive at mid-gap acts as a donor, and one that is negative as an acceptor, while a neutral one may still be a deep trap. There two charges are given where a level lies within 0.1 eV, and a neutral defect's spread carrier counts as given up. The screening length is 2π times the in-plane polarisability. One-electron levels are Kohn–Sham eigenvalues above that method's valence band, aligned by the far atoms with no charge correction. They're among the ten bands on either side of the last filled one, less those that spread over the cell. Without spin or spin–orbit coupling each holds two electrons. HSE06's solid reservoirs have r²SCAN+rVV10's cells, which are scaled to its own minimum unless they hold layers, chains or molecules. In a limit that is rich in one of the host's elements, the monolayer sets the other's, and no further compound is considered. A method in which the monolayer is unstable against its elements has no such limits. Heights count from the bent sheet, and nearest atoms are in Å from the defect's middle, with z along the normal. Moments are Hirshfeld's. A small v is a vacancy.", "notes": ["In HSE06 and r²SCAN+rVV10 neutral W_ad is metastable, since the same atoms are lower as another defect, which is described at the end. No barrier between them was calculated, and no other neutral value is of that form.", "In HSE06 the level to the charge +2 lies well inside the valence band, and isn't listed.", "In r²SCAN+rVV10 the level to the charge -2 lies well inside the conduction band, and isn't listed.", "In HSE06 the charge -1 is stable over less than 0.15 eV, which is within the method's error."], "host_values": {"lattice_constants_Å": {"HSE06": [3.222], "r²SCAN+rVV10": [3.233], "rev-vdW-DF2": [3.237]}, "bonds_in_HSE06_Å": {"W–S": [2.41]}, "band_gap_eV": {"HSE06": 1.87, "screened hybrid": 2.42, "r²SCAN+rVV10": 1.47, "rev-vdW-DF2": 1.45, "r²SCAN+rVV10 with spin–orbit coupling": 1.43}, "valence_band_from_the_vacuum_eV": {"HSE06": -6.02, "screened hybrid": -6.32, "r²SCAN+rVV10": -5.82, "rev-vdW-DF2": -5.87, "r²SCAN+rVV10 with spin–orbit coupling": -5.79}, "static_screening_length_in_r²SCAN+rVV10_Å": 39.2, "formation_energy_eV_per_formula_unit": {"HSE06": -2.7, "r²SCAN+rVV10": -2.51, "rev-vdW-DF2": -2.45}}, "formation_energy_when_neutral_eV": {"caution": "Some of these results are doubtful; see the notes after them.", "from bcc W": {"HSE06": 6.08, "r²SCAN+rVV10": 6.02, "rev-vdW-DF2": 5.73}, "W-rich": {"HSE06": 6.08, "r²SCAN+rVV10": 6.02, "rev-vdW-DF2": 5.73}, "S-rich": {"HSE06": 8.78, "r²SCAN+rVV10": 8.53, "rev-vdW-DF2": 8.18}, "notes_on_the_results": {"caution": ["At the charge 0 the same atoms were 1.6 eV lower as another defect, in HSE06, which isn't counted."]}}, "energy_released_as_the_free_neutral_atom_joins_the_sheet_eV": {"HSE06": 1.59, "r²SCAN+rVV10": 2.33, "rev-vdW-DF2": 3.01}, "charge_with_the_Fermi_level_at_mid_gap": {"HSE06": "0", "screened hybrid": "0", "r²SCAN+rVV10": "0", "rev-vdW-DF2": "0"}, "charges_stable_within_the_gap": {"HSE06": [1, 0, -1], "screened hybrid": [1, 0, -1]}, "charge_transition_levels": [{"transition": "(+1/0)", "caution": "Some of these results are doubtful; see the notes after them.", "from_the_vacuum_eV": {"HSE06": -5.61, "screened hybrid": -5.6, "r²SCAN+rVV10": -5.62, "rev-vdW-DF2": -5.7, "r²SCAN+rVV10 with spin–orbit coupling": -5.63}, "above_the_valence_band_eV": {"HSE06": 0.42, "screened hybrid": 0.72, "r²SCAN+rVV10": 0.2, "rev-vdW-DF2": 0.17, "r²SCAN+rVV10 with spin–orbit coupling": 0.17}, "below_the_conduction_band_eV": {"HSE06": 1.46, "screened hybrid": 1.7, "r²SCAN+rVV10": 1.28, "rev-vdW-DF2": 1.28, "r²SCAN+rVV10 with spin–orbit coupling": 1.26}, "notes_on_the_results": {"caution": ["At the charge +1 the same atoms were 1.4 eV lower as another defect, in HSE06, which isn't counted. At the charge 0 the same atoms were 1.6 eV lower as another defect, in HSE06, which isn't counted."]}}, {"transition": "(0/-1)", "caution": "Some of these results are doubtful; see the notes after them.", "from_the_vacuum_eV": {"HSE06": -4.2, "screened hybrid": -4.24, "r²SCAN+rVV10": -4.27, "rev-vdW-DF2": -4.32, "r²SCAN+rVV10 with spin–orbit coupling": -4.25}, "above_the_valence_band_eV": {"HSE06": 1.82, "screened hybrid": 2.08, "r²SCAN+rVV10": 1.55, "rev-vdW-DF2": 1.55, "r²SCAN+rVV10 with spin–orbit coupling": 1.54}, "below_the_conduction_band_eV": {"HSE06": 0.05, "screened hybrid": 0.34, "r²SCAN+rVV10": -0.08, "rev-vdW-DF2": -0.1, "r²SCAN+rVV10 with spin–orbit coupling": -0.11}, "notes_on_the_results": {"caution": ["At the charge 0 the same atoms were 1.6 eV lower as another defect, in HSE06, which isn't counted."]}}], "agreement_of_the_methods": "HSE06, r²SCAN+rVV10 and rev-vdW-DF2 agree on the sign of the formation energy from the elements, and span 0.35 eV, or 6% of the largest. HSE06, screened hybrid, r²SCAN+rVV10 and rev-vdW-DF2 agree on its charge at mid-gap. From the vacuum, the 4 functionals' (+1/0) levels span 0.10 eV, or 5% of HSE06's gap. From the vacuum, the 4 functionals' (0/-1) levels span 0.12 eV, or 6% of HSE06's gap.", "states": [{"charge": 1, "method": "HSE06", "net_spin_μB": 1, "structure": "One W lies 0.13 Å beyond the sheet's outer plane of atoms, in a hollow, with 4 S at 2.30 (×2), 2.52 and 2.59 Å and 5 W at 2.35, 2.95 (×2) and 3.84 (×2) Å. Of the host's atoms, these have drawn apart: S–W from 2.41 to 3.52 Å (×2).", "largest_moments_μB": ["W 0.51", "W 0.13", "W 0.13"], "Bader_charges_e": ["W +0.95"], "one_electron_levels_in_the_gap_eV": {"HSE06": ["0.02: up, filled, 65% on W, 35% on S", "1.42: up, empty, 73% on W, 27% on S", "1.62: up, empty, 67% on W, 33% on S", "1.15: down, empty, 69% on W, 31% on S", "1.56: down, empty, 73% on W, 27% on S", "1.74: down, empty, 67% on W, 33% on S"], "r²SCAN+rVV10 with spin–orbit coupling": ["0.10: filled", "0.62: empty", "0.98: empty", "1.08: empty", "1.20: empty", "1.28: empty"]}, "charge_correction_eV": 0.8, "nearest_atoms": ["W 0.00 0.00 1.67", "S 2.28 -0.17 1.97", "S -2.28 -0.17 1.97", "W 0.00 0.94 -0.48", "S 0.00 2.50 1.36", "S 0.00 -2.59 1.76", "W 1.78 -1.82 0.19", "W -1.78 -1.82 0.19", "S 1.81 -0.10 -1.54", "S -1.81 -0.10 -1.54"], "next_states_found": [{"higher_by_eV": {"HSE06": 0.26}, "net_spin_μB": 1, "structure": "One W lies 0.29 Å beyond the sheet's outer plane of atoms, with 3 S at 2.26 (×2) and 2.37 Å and 5 W at 2.32, 3.43 (×2) and 3.74 (×2) Å. Of the host's atoms, these have drawn apart: S–W from 2.41 to 3.46 Å (×2)."}]}, {"charge": 0, "method": "HSE06", "net_spin_μB": 0, "structure": "One W lies 0.02 Å beyond the sheet's outer plane of atoms, in a hollow, with 4 S at 2.31 (×2) and 2.54 (×2) Å and 5 W at 2.34, 2.88 (×2) and 3.83 (×2) Å. Of the host's atoms, these have drawn apart: S–W from 2.41 to 3.55 Å (×2). The sheet bends by 0.2 Å across the cell.", "Bader_charges_e": ["W +0.88"], "one_electron_levels_in_the_gap_eV": {"HSE06": ["0.08: filled, 61% on W, 39% on S", "0.42: filled, 67% on W, 33% on S", "1.69: empty, 73% on W, 27% on S"], "r²SCAN+rVV10 with spin–orbit coupling": ["0.11 (×2): filled", "0.42 (×2): filled", "1.23 (×2): empty"]}, "nearest_atoms": ["W 0.00 0.00 1.56", "S 2.27 -0.12 1.94", "S -2.27 -0.12 1.94", "W 0.00 1.03 -0.54", "S 0.00 2.53 1.32", "S 0.00 -2.54 1.77", "W 1.83 -1.78 0.24", "W -1.83 -1.78 0.24", "S 1.82 -0.06 -1.53", "S -1.82 -0.06 -1.53"], "next_states_found": [{"higher_by_eV": {"HSE06": 0.33}, "net_spin_μB": 2, "structure": "One W lies 0.15 Å beyond the sheet's outer plane of atoms, in a hollow, with 4 S at 2.29 (×2), 2.48 and 2.83 Å and 5 W at 2.33, 3.07 (×2) and 3.78 (×2) Å. Of the host's atoms, these have drawn apart: S–W from 2.41 to 3.54 Å (×2). The sheet bends by 0.1 Å across the cell."}]}, {"charge": -1, "method": "HSE06", "net_spin_μB": 1, "structure": "One W lies 1.48 Å from the sheet's middle plane, in a hollow, with 4 S at 2.31 (×2), 2.57 and 2.63 Å and 5 W at 2.31, 2.87 (×2) and 3.78 (×2) Å. Of the host's atoms, these have drawn apart: S–W from 2.41 to 3.58 Å (×2). The sheet bends by 0.2 Å across the cell.", "largest_moments_μB": ["W 0.29", "W 0.15", "W 0.15", "W 0.10", "W 0.06"], "Bader_charges_e": ["W +0.87"], "one_electron_levels_in_the_gap_eV": {"HSE06": ["0.00: up, filled, 71% on W, 29% on S", "0.21: up, filled, 59% on W, 41% on S", "0.49: up, filled, 68% on W, 32% on S", "1.13: up, filled, 69% on W, 31% on S", "0.02: down, filled, 71% on W, 29% on S", "0.33: down, filled, 58% on W, 42% on S", "0.59: down, filled, 68% on W, 32% on S", "1.85: down, empty, 74% on W, 26% on S"], "r²SCAN+rVV10 with spin–orbit coupling": ["0.23: filled", "0.31: filled", "0.49: filled", "0.58: filled", "1.07: filled", "1.38: empty"]}, "charge_correction_eV": 0.73, "nearest_atoms": ["W 0.00 0.00 1.49", "S 2.26 -0.12 1.95", "S -2.26 -0.12 1.95", "W 0.00 1.13 -0.53", "S 0.00 -2.56 1.74", "S 0.00 2.62 1.32", "W 1.85 -1.81 0.24", "W -1.85 -1.81 0.24", "S 1.79 -0.05 -1.50", "S -1.79 -0.05 -1.50"]}], "lowest_neutral_shapes_of_the_search": [{"method": "r²SCAN+rVV10, roughly, in the small cell", "above_the_lowest_eV": 0.0, "net_spin_μB": 0, "structure": "One W lies 0.01 Å beyond the sheet's outer plane of atoms, in a hollow, with 4 S at 2.30 (×2) and 2.54 (×2) Å and 5 W at 2.34, 2.85, 2.89, 3.79 and 3.81 Å. Of the host's atoms, these have drawn apart: S–W from 2.42 to 3.56 Å and S–W from 2.42 to 3.58 Å."}, {"method": "r²SCAN+rVV10, roughly, in the small cell", "above_the_lowest_eV": 0.34, "net_spin_μB": 2, "structure": "One W lies 0.16 Å beyond the sheet's outer plane of atoms, in a hollow, with 4 S at 2.28 (×2), 2.44 and 2.94 Å and 5 W at 2.33, 3.10 (×2) and 3.74 (×2) Å. Of the host's atoms, these have drawn apart: S–W from 2.42 to 3.56 Å and S–W from 2.42 to 3.57 Å."}, {"method": "r²SCAN+rVV10, roughly, in the small cell", "above_the_lowest_eV": 0.72, "net_spin_μB": 6, "structure": "One W lies 1.49 Å beyond the sheet's outer plane of atoms, in line with a site of W along the normal, with 3 S at 2.42 Å and 1 W at 3.00 Å."}, {"method": "r²SCAN+rVV10, roughly, in the small cell", "above_the_lowest_eV": 0.75, "net_spin_μB": 4, "structure": "One W lies 1.04 Å beyond the sheet's outer plane of atoms, in line with a site of W along the normal, with 3 S at 2.23 and 2.38 (×2) Å and 1 W at 2.70 Å. Of the host's atoms, these have drawn apart: S–W from 2.42 to 3.29 Å."}], "the_same_neutral_atoms_as_another_defect": {"lower_by_eV": {"HSE06": 1.64, "r²SCAN+rVV10": 1.62}, "method": "HSE06", "net_spin_μB": 0, "structure": "One S lies 2.12 Å outwards and 0.35 Å sideways from a site of S, with 1 W at 2.13 Å. From it, that site's other neighbours are 3 W at 3.84 and 4.34 (×2) Å. One W lies 0.31 Å outwards and 0.76 Å sideways from a site of S, with 3 S at 2.13 and 2.51 (×2) Å and 4 W at 2.61 (×2), 3.05 and 3.46 Å."}, "run_times": ["r²SCAN+rVV10 single point in our DFT code (48 atoms): 14 s on 4 vCPUs (AMD EPYC).", "r²SCAN+rVV10 rough relaxations of the search, up to eight in turn, in our DFT code, 26 runs (49 atoms): 55 to 8,251 s each on 4 vCPUs (AMD EPYC, AMD EPYC 9755, Intel Xeon).", "relaxations with a learned potential, and not DFT (49 atoms): 11 s on one shared H100.", "relaxations with the learned potential PET-MAD, and not DFT (49 atoms): 107 s on 16 vCPUs (AMD EPYC).", "r²SCAN+rVV10 single point in our DFT code, 6 runs (108 to 109 atoms): 24 to 84 s each on 16 vCPUs (AMD EPYC, AMD EPYC 9755, Intel Xeon, Intel Xeon 6975P-C).", "r²SCAN+rVV10 relaxation in our DFT code, 15 runs (109 atoms): 40 to 370 s each on 16 vCPUs (AMD EPYC, Intel Xeon).", "HSE06 single point in our DFT code (108 atoms): 12 s on one H200.", "HSE06 relaxation in our DFT code, 9 runs (109 atoms): 10 to 25 s each on one H100.", "r²SCAN+rVV10 search for a lower electronic state in our DFT code, 5 runs (109 atoms): 135 to 675 s each on 16 vCPUs (AMD EPYC, Intel Xeon).", "HSE06 search for a lower electronic state in our DFT code, 5 runs (109 atoms): 37 to 47 s each on one H100.", "screened hybrid single point in our DFT code (108 atoms): 218 s on 32 vCPUs (AMD EPYC).", "screened hybrid single point with a search for a lower electronic state in our DFT code, 4 runs (109 atoms): 34 to 91 s each on one H100.", "rev-vdW-DF2 single point in our DFT code (108 atoms): 20 s on 16 vCPUs (AMD EPYC).", "rev-vdW-DF2 relaxation with a search for a lower electronic state in our DFT code, 4 runs (109 atoms): 124 to 439 s each on 16 vCPUs (Intel Xeon).", "r²SCAN+rVV10 spin–orbit single point in our DFT code (108 atoms): 127 s on 32 vCPUs (Intel Xeon).", "r²SCAN+rVV10 spin–orbit single point with a search for a lower electronic state in our DFT code, 4 runs (109 atoms): 16 to 39 s each on one H100."]}